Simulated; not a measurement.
{"formula": "C10H16N6O6", "space_group": "P2_1/c", "property": "band gap", "method": {"name": "HSE06, without phonons or spin–orbit coupling, but for the values that name the coupling", "program": "dft", "known_error": "In our tests on crystals of molecules or rare-gas atoms, HSE06's gap was 2 to 4.6 eV narrower than our G₀W₀'s and 3.8 narrower than one measured band gap, though 0.3 above one edge of absorption."}, "notes": ["The nitrate ion also absorbs light near 4.1 eV, by an excitation within the ion, which a band gap leaves out (in water at 303 nm: Holliman et al., 2017, Sci. Rep. 7, 11105).", "HSE06's band edges were sought on its k-mesh, at points where the ground state's bands lie at or near their edges, and where its own levels pointed to a narrower gap. So a place that symmetry doesn't fix is usually taken from those bands, and is only rough.", "Coordinates of k are in the reciprocal axes of the conventional cell."], "structure": {"cell": {"a": 7.36, "b": 10.013, "c": 9.85, "beta": 115.36}, "sites": [["C", "4e", 0.0334, 0.0778, 0.1872], ["C", "4e", 0.0798, 0.0462, 0.0546], ["C", "4e", 0.249, 0.215, 0.772], ["C", "4e", 0.3097, 0.1236, 0.4385], ["C", "4e", 0.4073, 0.1774, 0.9015], ["H", "4e", 0.0253, -0.0132, 0.2451], ["H", "4e", 0.0826, 0.1391, -0.0027], ["H", "4e", 0.1082, 0.6321, 0.3501], ["H", "4e", 0.1718, 0.1653, 0.6658], ["H", "4e", 0.2279, -0.0006, 0.096], ["H", "4e", 0.2956, 0.0314, 0.4904], ["H", "4e", 0.4965, 0.088, 0.9278], ["H", "4e", 0.4445, 0.7215, 0.8874], ["O", "4e", 0.1464, 0.648, 0.0178], ["O", "4e", 0.2488, 0.7283, 0.7179], ["O", "4e", 0.3894, 0.5791, 0.2252], ["N", "4e", 0.1907, 0.1607, 0.2981], ["N", "4e", 0.2616, 0.6653, 0.153], ["N", "4e", 0.4418, 0.2211, 0.5028]], "relaxed_in": "r²SCAN+rVV10", "starting_structure": "a measured one from the Crystallography Open Database"}, "values": {"band_gap_eV": 5.34, "gap_type": "indirect, but nearly direct", "valence_top_at": "zone-boundary point k = (0.5, 0, 0)", "conduction_bottom_at": "near k = (0.21, 0.03, 0.26)", "least_direct_gap_eV": 5.37, "least_direct_gap_at": "zone-boundary point k = (0.5, 0, 0)", "band_gap_with_spin_orbit_eV": 5.34}, "ground_state": {"method": "r²SCAN+rVV10", "program": "dft", "energy_above_hull_meV_per_atom": 380, "band_gap_eV": 4.03, "magnetic_order": "none"}, "notes_on_the_results": {"notes": ["At their nearest, the two edges' k-points lie 0.25 Å⁻¹ apart.", "Spin–orbit coupling doesn't change the gap in r²SCAN on this structure, and so is taken not to change HSE06's.", "The remaining notes are on the crystal's structure and ground state.", "Its volume ends 8% smaller than in the measured structure from which it began. The calculation leaves out thermal and zero-point expansion."]}, "run_times": {"this_property": ["HSE06 single point with band energies (76 atoms, 12 k-points, bands at 9 k-points): 40 s on 32 vCPUs (Intel Xeon).", "r²SCAN single point, 2 runs (76 atoms): 7 s (20 k-points) and 11 s (72 k-points) on 16 vCPUs (AMD EPYC).", "r²SCAN single point with band energies, 2 runs (76 atoms, 20 k-points): 27 s (bands at 31 k-points) and 43 s (bands at 70 k-points) on 16 vCPUs (Intel Xeon).", "r²SCAN+SOC single point with band energies (76 atoms, 20 k-points, with a search for the band edges over many further k-points): 46 s on 16 vCPUs (Intel Xeon).", "Together these used 57 vCPU-minutes.", "Of these, the runs added for a study of the band edges with spin–orbit coupling (methods run: r²SCAN, r²SCAN+SOC) used 36 vCPU-minutes.", "A calculation may also rest on runs that weren't added for it."]}}